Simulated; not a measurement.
{"formula": "Ba8AgBi5", "space_group": "I-4", "property": "refractive index and optical absorption", "method": {"name": "r²SCAN with spin–orbit coupling, by independent particles, with the shift that would give HSE06's gap without the coupling, and without excitons, local fields or phonons", "program": "dft", "known_error": "In our tests it missed 15 measured gaps of compounds of Tl, Pb or Bi by 0.4 eV on average, mostly too low, and eight refractive indices were 4% too high."}, "notes": ["Each transition is smeared by 0.1 eV, which limits how well an onset is placed.", "The remaining notes are on the crystal's structure and ground state.", "The ground state's two gaps alone don't show whether spin–orbit coupling has inverted the bands.", "With spin–orbit coupling a gap in r²SCAN+rVV10 is usually too narrow, unless the bands are inverted, so it needn't be nearer the real one than the gap without."], "caution": "The crystal's structure or ground state is in some doubt; see the notes after the results.", "structure": {"cell": {"a": 10.583, "c": 10.557}, "sites": [["Ba", "8g", 0.0741, 0.1823, 0.312], ["Ba", "8g", 0.0751, 0.3301, 0.9492], ["Ag", "2a", 0, 0, 0], ["Bi", "2c", 0, 0.5, 0.25], ["Bi", "8g", 0.1294, 0.2515, 0.6296]], "relaxed_in": "r²SCAN+rVV10", "starting_structure": "a calculated one from the Alexandria database"}, "values": {"refractive_index_at_long_wavelengths": 3.57, "electronic_permittivity": 12.7, "refractive_index_at_589_nm": 3.1, "refractive_index_at_589_nm_by_polarisation": {"across c": 3.05, "along c": 3.18}, "birefringence_at_long_wavelengths": 0.272, "birefringence_at_589_nm": 0.131, "abbe_number": null, "onset_of_direct_absorption_at_1_per_μm_eV": 0.9, "onset_above_band_gap_eV": 0.09, "onset_of_direct_absorption_at_10_per_μm_eV": 1.16, "direct_absorption_at_589_nm_per_μm": 41, "efficiency_of_an_ideal_solar_cell_0.5_μm_thick_by_direct_absorption_percent": 24.8}, "ground_state": {"method": "r²SCAN+rVV10", "program": "dft", "energy_above_hull_meV_per_atom": 1, "magnetic_order": "none"}, "notes_on_the_results": {"notes": ["Every transition is moved up by 0.22 eV, which without the coupling would make the least direct gap 1.23 eV, as in HSE06. The coupling narrows r²SCAN's least direct gap by 0.33 eV, to 0.68 eV, which the shift makes 0.90 eV. It narrows r²SCAN's band gap by 0.32 eV, and the same change turns the 1.12 eV in HSE06 into 0.80 eV.", "The polarisations' onsets lie close together: their spread, from where one reaches 1 per μm to where all do, is 0.03 eV.", "Up to 8 eV, the mean ε₂, smoothed by 0.1 eV, has peaks of 12 at 2.0 eV and 8.9 at 3.9 eV.", "Light of 589 nm lies above the direct gap, so the index there is the real part of a complex one, which we haven't tested and which can change fast with the wavelength. The mean index doesn't rise from 656 nm to 486, where it is 3.52 and 2.63, so it has no Abbe number.", "Sunlight (AM1.5G) offers 54.3 mA/cm² above the band gap of 0.80 eV, of which a film 500 nm thick on a mirror, with no reflection at its front, absorbs 52.0 by direct transitions. With only the radiative loss of a perfect absorber with that gap, a film's efficiency would be 24.8%.", "Without the coupling, by the same functional and shift, absorption would reach 1 per μm at 1.23 eV, which is 0.11 eV above its band gap of 1.12 eV; at 589 nm the absorption would be 33 per μm and the index 3.98; a film's efficiency would be 29.5%.", "The remaining notes are on the crystal's structure and ground state.", "At its size, the gap in r²SCAN+rVV10 is typically 20 to 40% too narrow, by our tests, and can be under half the real one."]}, "run_times": {"this_property": ["r²SCAN single point, 2 runs (14 atoms): 14 s (3×3×3 k-mesh) and 30 s (4×4×4 k-mesh) on 4 vCPUs (AMD EPYC).", "r²SCAN single point with band energies, 2 runs (14 atoms, 45 k-points): 16 s (bands at 53 k-points) and 19 s (bands at 44 k-points) on 16 vCPUs (AMD EPYC).", "r²SCAN single point with band energies (14 atoms, 45 k-points, bands at 15 k-points): 44 s on 4 vCPUs (AMD EPYC).", "HSE06 single point with band energies (14 atoms, 3×3×3 k-mesh, bands at 7 k-points): 1.9 min on 16 vCPUs (Intel Xeon).", "r²SCAN+SOC single point with band energies (14 atoms, 3×3×3 k-mesh, with a search for the band edges over many further k-points): 22 s on 16 vCPUs (AMD EPYC).", "r²SCAN+SOC ground state and band symmetries (14 atoms, 4×4×4 k-mesh): 2.9 min on 16 vCPUs (AMD EPYC).", "r²SCAN+SOC single point with independent-particle optics (14 atoms, 108 k-points, 864-point k-mesh for the optics, 450 bands): 18 min on 16 vCPUs (AMD EPYC).", "r²SCAN single point with independent-particle optics (14 atoms, 108 k-points, 864-point k-mesh for the optics, 225 bands): 2.5 min on 16 vCPUs (AMD EPYC).", "r²SCAN single point with independent-particle optics (14 atoms, 4×4×4 k-mesh, 225 bands, k·p interpolation between the k-points): 2.5 min on 4 vCPUs (AMD EPYC).", "Together these used 7.2 vCPU-hours."]}}